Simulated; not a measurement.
{"formula": "Ca2Rh3PdGe4", "space_group": "P-4m2", "property": "electric field gradients and quadrupole couplings", "method": {"name": "r²SCAN", "program": "our DFT code", "known_error": "In our tests on 74 crystals, 83 quadrupole couplings of various elements lay typically 10% from the measured ones, and within 25% four times in five, though small ones can be far off."}, "notes": ["The gradients are for atoms at rest. Vzz is the tensor's principal value of largest size. A coupling is the size of eQVzz/h, for the isotope's tabulated quadrupole moment Q (Stone, IAEA, INDC(NDS)-0833, 2021). A site's number counts its element's sites in the structure's order.", "The gradient at Pd is what is left of large parts that cancel. In our repeats of gradients over 0.3 × 10²¹ V/m² that passed our other checks, our DFT code's and VASP's sizes differed by over a quarter at 3 of 36 sites of Pd and 12 of 55 of Pt."], "values": {"sites": {"Ca": {"Vzz_1e21_V_per_m2": 1.09, "asymmetry": 0.21, "Vzz_axis": "along c", "isotope": "43Ca", "quadrupole_coupling_size_MHz": 1.07, "highest_NQR_line_MHz": 0.229}, "Rh1": {"Vzz_1e21_V_per_m2": null}, "Rh2": {"Vzz_1e21_V_per_m2": -2.57, "asymmetry": 0.09}, "Pd": {"Vzz_1e21_V_per_m2": 4.65, "asymmetry": 0.0, "isotope": "105Pd", "quadrupole_coupling_size_MHz": 74.2, "highest_NQR_line_MHz": 22.3}, "Ge1": {"Vzz_1e21_V_per_m2": -6.75, "asymmetry": 0.0, "isotope": "73Ge", "quadrupole_coupling_size_MHz": 32.0, "highest_NQR_line_MHz": 5.33}, "Ge2": {"Vzz_1e21_V_per_m2": -7.4, "asymmetry": 0.0, "isotope": "73Ge", "quadrupole_coupling_size_MHz": 35.1, "highest_NQR_line_MHz": 5.85}, "Ge3": {"Vzz_1e21_V_per_m2": -5.56, "asymmetry": 0.65, "isotope": "73Ge", "quadrupole_coupling_size_MHz": 26.4, "highest_NQR_line_MHz": 4.24}}}, "structure": {"cell": {"a": 4.212, "c": 10.147}, "sites": [["Ca", "2g", 0, 0.5, 0.2552], ["Rh", "1a", 0, 0, 0], ["Rh", "2g", 0, 0.5, 0.6278], ["Pd", "1b", 0.5, 0.5, 0], ["Ge", "1c", 0.5, 0.5, 0.5], ["Ge", "1d", 0, 0, 0.5], ["Ge", "2g", 0, 0.5, 0.8675]], "relaxed_in": "r²SCAN", "starting_structure": "a calculated one from the Alexandria database"}, "ground_state": {"method": "r²SCAN", "program": "our DFT code", "energy_above_hull_meV_per_atom": 85, "magnetic_order": "none"}, "notes_on_the_results": {"notes": ["In 10²¹ V/m², Vzz comes out as −0.13 (asymmetry 0.00) at Rh1. That isn't given as a value, since it changes much with the k-points.", "At Rh2, Pd, Ge1, Ge2 and Ge3, a coarser mesh of k-points may change the gradient by up to a quarter, or by 0.04 × 10²¹ V/m² where it is small."]}, "run_times": {"this_property": ["Our DFT code, r²SCAN single point with electric field gradients (10 atoms, 2,250 k-points): 28 s on 16 vCPUs (AMD EPYC).", "Our DFT code, r²SCAN single point with electric field gradients (10 atoms, 1,024 k-points): 52 s on 4 vCPUs (AMD EPYC).", "Together these used 11 vCPU-minutes."]}}